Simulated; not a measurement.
{"formula": "OsB2", "space_group": "Pmmn", "property": "the elastic constants, and the bulk, shear and Young's moduli", "method": {"name": "small strains, starting from the crystal as relaxed in optB86b-vdW", "program": "VASP 6.6.1", "run_in": "optB86b-vdW", "as_run": ["VASP strained the relaxed crystal, in optB86b-vdW."], "in_general": "The cell is strained slightly along each independent direction, its atoms are relaxed, and the elastic constants are read from the stresses, in the ground state's own method and magnetic order. The moduli are Hill's means for a dense polycrystal at 0 K. They say how a perfect crystal gives at first, and nothing of when it yields or breaks. Our DFT code, VASP or ABINIT gives the forces and stresses, and our own scripts fit the constants to them. Outside our DFT code they also relax the atoms, and they correct VASP's stress for its cutoff."}, "notes": ["VASP strained the relaxed crystal, in optB86b-vdW."], "structure": {"origin_choice": 2, "cell": {"a": 2.879, "b": 4.692, "c": 4.089}, "sites": [["Os", "2a", 0.25, 0.25, 0.1543], ["B", "4e", 0.25, 0.0562, 0.6388]], "relaxed_in": "optB86b-vdW", "starting_structure": "a measured one from the Crystallography Open Database"}, "values": {"bulk_modulus_in_GPa": 315, "shear_modulus_in_GPa": 167, "Young's_modulus_in_GPa": 425}, "notes_on_the_results": {"notes": ["Elastic constants in GPa (atoms relaxed under strains of about 2%, x along a and y in the plane of a and b): C₁₁ = 544, C₁₂ = 179, C₁₃ = 127, C₂₂ = 570, C₂₃ = 188, C₃₃ = 760, C₄₄ = 193, C₅₅ = 72.5, C₆₆ = 191.", "A polycrystal, by Hill's mean: bulk modulus 315 GPa, shear modulus 167 GPa, Young's modulus 425 GPa, Poisson's ratio 0.28."]}, "run_times": {"this_calculation": ["The learned potential PET-OMat, finite-difference Hessian to precondition DFT's relaxation, 6 runs (6 atoms): 13 to 14 s each on 4 vCPUs (AMD EPYC), summing to 81 s.", "VASP, optB86b-vdW relaxation in a fixed cell for the elastic constants, 6 runs (6 atoms, 5,865 k-points): from 12 min to 20 min (both of those: 4 steps) on 16 vCPUs, summing to 96 min.", "Together these used 26 vCPU-hours."]}}